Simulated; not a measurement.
{"formula": "InAlN2", "space_group": "Pmc2_1", "property": "point defect", "of": {"defect": "C on N's site", "site": ["N", "2a", 0, 0.1893, 0.5937]}, "method": {"name": "r²SCAN supercell at one k-point, searched from several starting structures in PBEsol, corrected for its size, and set against HSE06's band edges", "program": "VASP 6.6.1, with our DFT code for the band edges and the permittivity, and pydefect 0.10.1 for the correction", "known_error": "Twenty-four acceptors' levels were 0.26 eV from measured ones on average, and mostly too deep; formation energies were 0.5 eV off for Schottky and Frenkel pairs, nearly all in halides, and a like calculation of neutral oxygen vacancies was 0.8 eV off."}, "notes": ["The remaining notes are on the crystal's structure and ground state.", "The gap in r²SCAN is typically 20 to 30% too narrow, by our tests."], "caution": "Some of these results are doubtful; see the notes after them.", "structure": {"cell": {"a": 3.294, "b": 5.771, "c": 5.372}, "sites": [["In", "2a", 0, 0.176, 0], ["Al", "2b", 0.5, 0.3394, 0.4984], ["N", "2a", 0, 0.1893, 0.5937], ["N", "2b", 0.5, 0.3659, 0.1484]], "relaxed_in": "r²SCAN", "starting_structure": "an ordered model of a disordered alloy, made by putting other elements into a structure from the Materials Project or the Crystallography Open Database and relaxing it with the learned potential PET-OMat"}, "values": {"host_band_gap_eV": 2.5, "stable_charges": [0, -1], "transition_levels": [{"charges": "0/-1", "above_valence_band_eV": 1.22, "below_conduction_band_eV": 1.29}], "formation_energy_with_fermi_level_at_valence_band_top_eV": {"+1": 3.79, "0": 3.73, "-1": 4.95}, "formation_energy_with_fermi_level_in_mid_gap_eV": 3.7, "growth_for_these_energies": {"chemical_potentials_from_elements_at_0_K_eV": {"C": 0.0, "N": -0.2}, "in_equilibrium_with": ["the phases into which the crystal would decompose, in its place", "elemental C", "elemental In", "solid AlN from the Materials Project"]}, "unpaired_electrons": {"0": 1, "-1": 0}, "capture_of_a_carrier": {"charge_before": 0, "captures": "electron", "zero_phonon_line_eV": 1.29, "relaxation_energy_eV": 0.45, "mean_phonon_energy_meV": 59, "huang_rhys_factor": 7.6, "classical_barrier_to_nonradiative_capture_eV": 0.39, "emission_peak_if_radiative_eV": 0.84, "emission_width_at_300_K_eV": 0.42}}, "ground_state": {"method": "r²SCAN", "program": "our DFT code", "energy_above_hull_meV_per_atom": 39, "magnetic_order": "none"}, "notes_on_the_results": {"notes": ["Charges from +1 to −1 were calculated, in a supercell of 64 atoms whose images lie 10.3 Å apart. There, at one mean-value k-point, away from Γ, VASP relaxed eight defect structures with PBEsol, and then, with r²SCAN, the best at each charge that the defect held. A relaxation stops, often at its first step in the second functional, once it is predicted to gain under 4 meV more in the first or 8 meV in the second, and that gain is counted. One that runs out of steps may have up to 50 meV left. The size correction (after Kumagai and Oba) uses a static permittivity of 9.6 to 11.0 by axis. Of two sites it is on the one that is lowest at a charge of −1, by 0.45 eV in PBEsol. Its other charges were started only there, and on another site its levels may differ.", "Aligned by the mean electrostatic potential, HSE06's valence-band top lies 0.58 eV below r²SCAN's, and its conduction-band bottom 0.13 eV above r²SCAN's, whose gap is 1.80 eV with the supercell's settings. Unless it is said below, a deep level stays put while those edges move, so its depth changes by that edge's shift.", "No positive state was found to be stable in the gap (though the crossing (+1/0) lies only 0.05 eV inside the valence band).", "At a charge of −1, it has 2 Al at 1.96 Å and 2 In at 2.14 to 2.16 Å, where N had 2 Al at 1.93 Å and 2 In at 2.18 Å. At a charge of 0, with one unpaired electron and 47% of the atoms' spin on one C, it has 2 Al at 2.02 Å and 2 In at 2.17 to 2.21 Å, where N had 2 Al at 1.93 Å and 2 In at 2.18 Å.", "By these energies the crystal can't form from N₂ at 1000 K and 1 bar (−1.03 eV for N), so, of the growths that its competing phases allow, the one that needs the least of that gas is taken, whether or not it is the best. These energies put the crystal 39 meV per atom above its competing phases of other formulas, so it is taken as level with them, which narrows the chemical potentials' range or fixes them.", "At a charge of 0 the defect can capture an electron from the conduction-band bottom, which frees 1.29 eV. The atoms then move, by 1.7 amu^½ Å in mass-weighted distance, and give 0.45 eV to phonons, so the emission peaks at 0.84 eV. Of that relaxation, 0.17 eV is the correction for the cell's size, mostly for the ions' polarisation beyond it. The motion and its forces are only those within the cell. By the forces that set off that motion, the phonons' mean energy is 59 meV, and so the Huang–Rhys factor is 7.6. That makes the band 0.38 eV wide at half its height in the cold, and 0.42 eV at 300 K. The two states' parabolas cross 0.39 eV up, which is the classical barrier to capture without light. Any error in HSE06's gap passes into these energies. Stiff modes rule the phonons' mean energy, so the Huang–Rhys factor is a lower bound. In our tests in GaN, this method's emission peaks were 0.15 to 0.9 eV too low.", "At a charge of +1, where it isn't stable, the last carriers may be the band's own, which only so small a cell holds near the defect. Only the nearest neighbours are listed, so longer bonds may be left out. HSE06 often makes so wide a gap too narrow, by a few tenths of an eV or, in the widest, by over 2 eV, so levels may lie further from one edge or both than is given, and one just inside the true gap may be missed. The edges' error also passes into the formation energies of charged states, and of those with a shallow or localised carrier.", "The remaining notes are on the crystal's structure and ground state.", "Another structure of this formula, one from the Materials Project in space group Pna2_1, lies 26 meV per atom below the crystal."]}, "run_times": {"this_property": ["Our DFT code, r²SCAN single point (8 atoms, 90 k-points): 6 s on 4 vCPUs (AMD EPYC).", "Our DFT code, HSE06 single point with band energies (8 atoms, 108 k-points, bands at 2 k-points): 31 s on 16 vCPUs (AMD EPYC).", "Our DFT code, r²SCAN single point with band energies (8 atoms, 250 k-points, bands at 4 k-points): 8 s on 4 vCPUs (AMD EPYC).", "Our DFT code, r²SCAN DFPT Γ-point phonons, permittivity and Born charges with their ground state (8 atoms, 144 k-points, further k-points of its own for the field's response): 22 s on 16 vCPUs (AMD EPYC).", "pydefect, finite-size charge corrections, 16 runs: 2 to 3 s each on 4 vCPUs (AMD EPYC), summing to 36 s.", "Its runs, timed or not, include those on the perfect crystal, and any on an element, but not those behind its hull of competing phases."]}}